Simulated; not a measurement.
{"formula": "Na2NbF6", "space_group": "P4_2/mnm", "property": "Bader charges", "method": {"name": "r²SCAN, with Bader's analysis of the density", "program": "our DFT code", "known_error": "In our tests on over 100 crystals, our DFT code's and VASP's mean charges of an element differed by 0.01 e in the median, and by about 0.3 e at most, in perchlorates, where our DFT code's match a calculation with all the electrons."}, "notes": ["A Bader charge is not an oxidation state: in a salt it's usually smaller, and in an alloy it also counts how the atoms share the space.", "Our own script averages the atoms' charges, and gives any maximum of the density on a bond between two like atoms of a non-metal or metalloid to those atoms.", "The remaining notes are on the crystal's structure and ground state.", "r²SCAN can choose the wrong magnetic order, or give one to a crystal that really has none."], "caution": "The crystal's structure or ground state is in some doubt; see the notes after the results.", "structure": {"cell": {"a": 4.997, "c": 10.28}, "sites": [["Na", "4e", 0, 0, 0.3326], ["Nb", "2a", 0, 0, 0], ["F", "4f", 0.275, 0.275, 0], ["F", "8j", 0.3142, 0.3142, 0.3517]], "relaxed_in": "r²SCAN", "starting_structure": "a measured one from the Crystallography Open Database"}, "values": {"mean_charges_e": {"Na": 0.91, "Nb": 2.72, "F": -0.76}, "mean_basin_volumes_Å3": {"Na": 8.2, "Nb": 10.5, "F": 16.9}}, "ground_state": {"method": "r²SCAN", "program": "our DFT code", "energy_above_hull_meV_per_atom": 8, "magnetic_order": "ferromagnetic", "kind_of_order_is_decided_in_this_method": false}, "notes_on_the_results": {"notes": ["The remaining notes are on the crystal's structure and ground state.", "The magnetic order is undecided, since the lowest states are too close to rank with confidence.", "Without a U, the gap in r²SCAN of a compound with moments on an open d shell can be several times too narrow."]}, "run_times": {"this_property": ["Our DFT code, r²SCAN single point with Bader charges (18 atoms, 144 k-points, spin-polarised): 46 s on 4 vCPUs (AMD EPYC)."]}}